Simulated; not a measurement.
{"formula": "Sr2LaWO6", "space_group": "C2/m", "property": "dielectric response", "method": {"name": "r²SCAN+U (U = 3 eV on W) finite displacements for the vibrations and the Born charges, by forces and Berry phases, and HSE06 perturbation theory for the electronic permittivity, at 0 K, in its magnetic order and averaged over that order's domains", "program": "dft", "known_error": "In our tests of this method on magnetic insulators in which HSE06 gave a value, most of them with a U, the electronic permittivity was typically 5% from the measured one (12 crystals, whose mean errors reached 10%), and the static one typically 7% (15, many measured at room temperature, whose mean errors reached 21%), but no tested crystal had a moment on a 4d or 5d metal."}, "notes": ["Perturbation theory here doesn't take r²SCAN with spin, so the electronic permittivity is HSE06's, on the same structure.", "The indices and the reflectance, at normal incidence, hold well below the gap and above the vibrations, and the polarisability is by Clausius and Mossotti's relation. A single permittivity is a mean over directions, and the single index and the reflectance follow from the mean electronic permittivity. The principal indices are listed lowest first, and the birefringence is their spread.", "Tensors have x along a and y in the plane of a and b, and a Born tensor is that of the atom at its site's listed position, with a row for each direction of the field. An element's sites are numbered in the structure's order.", "The listed frequencies are harmonic, at Γ and transverse, with each degenerate set given once. Stability away from Γ wasn't calculated.", "The values leave out spin–orbit coupling.", "The remaining notes are on the crystal's structure and ground state.", "The gap in r²SCAN+U may be too narrow, but a U on Mo or W can also open a gap in a crystal that is really a metal.", "The magnetic orders were compared without spin–orbit coupling, which is strong on W, and can change which is lowest.", "r²SCAN+U can choose the wrong magnetic order, or give one to a crystal that really has none.", "A U can give moments to a compound with one d electron that really has none, as it does the metal SrVO₃, and VO₂, whose ions really pair."], "caution": "Some of these results are doubtful; see the notes after them.", "values": {"static_permittivity": 36.2, "electronic_permittivity": 4.29, "ionic_permittivity": 31.9, "refractive_index": 2.07, "principal_refractive_indices": [2.028, 2.089, 2.096], "birefringence": 0.068, "reflectance_below_the_gap": 0.122, "electronic_polarisability_Å3_per_formula_unit": 18.8, "static_permittivity_tensor": [[24.1, 0, 5.6], [0, 62.9, 0], [5.6, 0, 21.7]], "electronic_permittivity_tensor": [[4.17, 0, -0.11], [0, 4.39, 0], [-0.11, 0, 4.3]], "born_charges_e": [{"site": "Sr", "mean": 2.49, "tensor": [[2.46, 0, 0.01], [0, 2.51, 0], [-0.07, 0, 2.49]]}, {"site": "La", "mean": 4.65, "tensor": [[4.19, 0, -0.59], [0, 4.58, 0], [0.51, 0, 5.17]]}, {"site": "W", "mean": 6.37, "tensor": [[6.5, 0, 1.04], [0, 5.88, 0], [0.39, 0, 6.72]]}, {"site": "O1", "mean": -2.74, "tensor": [[-3.21, 0, -1.47], [0, -1.56, 0], [-1.39, 0, -3.46]]}, {"site": "O2", "mean": -2.63, "tensor": [[-2.3, 0.99, 0.61], [0.91, -3.09, -1.07], [0.5, -0.99, -2.49]]}], "infrared_active_frequencies_cm-1": [65, 128, 142, 154, 161, 186, 204, 242, 273, 303, 303, 331, 467, 489, 493], "permittivity_that_each_adds": [16.7, 0.29, 4.52, 0.59, 0.57, 1.48, 0.0, 0.34, 2.19, 0.85, 1.26, 0.73, 0.99, 0.6, 0.79], "other_optical_frequencies_cm-1": [90, 133, 139, 153, 174, 278, 333, 359, 401, 546, 566, 768], "highest_polar_longitudinal_frequency_cm-1": 707}, "structure": {"cell": {"a": 10.15, "b": 6.001, "c": 6.016, "beta": 124.55}, "sites": [["Sr", "4i", 0.2452, 0, 0.7204], ["La", "2a", 0, 0, 0], ["W", "2d", 0, 0.5, 0.5], ["O", "4i", 0.2845, 0, 0.1788], ["O", "8j", 0.0619, 0.2648, 0.3347]], "relaxed_in": "r²SCAN+U (U = 3 eV on W)", "starting_structure": "a calculated one from the Alexandria database"}, "ground_state": {"method": "r²SCAN+U", "program": "dft", "energy_above_hull_meV_per_atom": 79, "magnetic_order": "antiferromagnetic"}, "notes_on_the_results": {"notes": ["Of the 31.9 that the ions add to the mean permittivity, 16.7 comes from the vibration at 65 cm⁻¹ (kinetic energy 56% O and 38% Sr) and 4.52 from that at 142 cm⁻¹ (28% O, 27% W, 26% Sr and 19% La). The polar vibrations' mean frequency, weighted by what each adds and taken over inverse squares, is 86 cm⁻¹.", "The lowest optical vibration's kinetic energy is 56% O and 38% Sr, and the highest one's 100% O.", "Where the gap without exact exchange is narrow or closed, as it is here, HSE06's electronic permittivity can be far off.", "The structure's symmetry forbids piezoelectricity.", "For comparison, the crystal was relaxed again and calculated wholly in PBEsol, with a U of 6.2 eV on W. Its volume there is 1.6% smaller. Its gap on the k-mesh is then 2.01 eV. That gives a mean electronic permittivity of 4.62 and a static one of 36.4, with the lowest vibration at 62 cm⁻¹. That relaxation, and any run in PBEsol with phonons or Berry phases, count in this record's times, but not in its values.", "The remaining notes are on the crystal's structure and ground state.", "The lowest calculated mixture of competing phases rests on the fitted energy of W, with which that metal's compounds are usually off by 0.1 eV for each of its atoms, and seldom by over 0.3. Alloys and other metal-rich compounds of W are left out in r²SCAN+U, and one of them might lower the mixture."]}, "run_times": {"this_property": ["r²SCAN+U finite-difference Γ-point phonons with their ground state (20 atoms, 60 k-points, spin-polarised): 13 min on 16 vCPUs (Intel Xeon).", "r²SCAN+U single point with Berry-phase polarisation, 31 runs (20 atoms, 100 k-points, spin-polarised): 21 to 94 s each on 16 vCPUs, summing to 33 min.", "HSE06 single point (20 atoms, 18 k-points, spin-polarised): 5.5 min on 16 vCPUs (Intel Xeon).", "HSE06 DFPT permittivity and Born charges with their ground state (20 atoms, 18 k-points, further k-points of its own for the field's response, spin-polarised): 6.7 min on 32 vCPUs (Intel Xeon).", "PBEsol+U single point, 4 runs (20 atoms, spin-polarised): from 12 s (24 k-points, light settings) to 19 s (36 k-points) on 4 vCPUs (AMD EPYC), summing to 61 s.", "PBEsol+U single point (20 atoms, 140 k-points, spin-polarised): 12 s on 16 vCPUs (AMD EPYC).", "PBEsol+U search for the lowest filling of the orbitals, 2 runs (20 atoms, 8 k-points, spin-polarised, light settings): 13 to 70 s each on 4 vCPUs (AMD EPYC).", "PBEsol+U relaxation (20 atoms, 36 k-points, spin-polarised, 8 steps): 24 s on 16 vCPUs (AMD EPYC).", "PBEsol+U single point with band energies, 2 runs (20 atoms, 140 k-points, spin-polarised): 25 s (bands at 51 k-points) and 33 s (bands at 131 k-points) on 16 vCPUs (AMD EPYC).", "PBEsol+U DFPT Γ-point phonons, permittivity and Born charges with their ground state (20 atoms, 60 k-points, further k-points of its own for the field's response, spin-polarised): 3.3 min on 16 vCPUs (Intel Xeon).", "PBEsol+U DFPT Γ-point phonons with their ground state (20 atoms, 192 k-points, spin-polarised): 4.2 min on 16 vCPUs (AMD EPYC).", "Together these used 20 vCPU-hours."]}}